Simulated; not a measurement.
{"formula": "LaIr2Al5", "space_group": "Immm", "property": "relaxed structure and formation energy", "method": {"name": "r²SCAN", "program": "dft", "known_error": "On alloys and other crystals with few anions or none in our tests, it missed measured formation enthalpies by 0.05 eV per atom and volumes by 1.5% on average. Its competing phases and elements may have used any of our builds. Put on one zero, their energies agreed within 0.13 meV per atom in nine of ten, but about one magnetic run in fifty ended in another state."}, "notes": ["A learned potential took the relaxation's first steps, and DFT finished it. No distortion of lower symmetry was looked for, except any that an order of spins or orbitals brings, so the crystal may be unstable against one.", "The values with spin–orbit coupling rest on a further run, with no atom moved. All the others leave it out.", "The hull is built from a list of measured and predicted phases of these elements, in the same method. Most of those were relaxed by a learned potential and then loosely by DFT, which in a few left the potential's cell as it was.", "In our tests the cohesive energies of 22 transition metals missed by 0.4 eV per atom on average, and a compound carries its elements' errors in proportion.", "The states at the Fermi level are averaged over about 0.1 eV.", "A label such as Al1 counts that element's sites, in the structure's order.", "The formation energy is relative to double hcp La, fcc Ir and fcc Al.", "Our list of phases has no other structure of this formula, so none was compared."], "structure": {"cell": {"a": 4.094, "b": 7.296, "c": 9.926}, "sites": [["La", "2a", 0, 0, 0], ["Ir", "4j", 0.5, 0, 0.2613], ["Al", "2d", 0.5, 0, 0.5], ["Al", "8l", 0, 0.1878, 0.339]], "relaxed_in": "r²SCAN", "before_relaxation": {"source": "a calculated one from the Open Quantum Materials Database", "space_group": "Immm", "cell": {"a": 4.097, "b": 7.351, "c": 9.962}, "sites": [["La", "2a", 0, 0, 0], ["Ir", "4j", 0.5, 0, 0.26], ["Al", "2d", 0.5, 0, 0.5], ["Al", "8l", 0, 0.1887, 0.3412]]}}, "values": {"formation_energy_eV_per_atom": -0.861, "energy_above_hull_meV_per_atom": 45, "cohesive_energy_eV_per_atom": 5.38, "band_gap_eV": 0.0, "states_at_fermi_level_per_eV_per_atom": 0.42, "unenhanced_sommerfeld_coefficient_mJ_per_K2_per_mol_of_atoms": 0.98, "density_g_per_cm3": 7.37, "volume_Å3_per_atom": 18.53, "magnetic_order": "none", "formation_energy_with_spin_orbit_eV_per_atom": -0.854, "band_gap_with_spin_orbit_eV": 0.0, "states_at_fermi_level_with_spin_orbit_per_eV_per_atom": 0.4, "dimensions_of_bonding": 3, "is_polar": false, "nearest_neighbours_Å": {"Ir–Al": 2.37, "La–Ir": 3.3}, "neighbours": {"La": "4 Ir at 3.30 Å, 14 Al (8 at 3.45, 4 at 3.63 and 2 at 3.65 Å) and 2 La at 4.09 Å", "Ir": "7 Al (1 at 2.37, 2 at 2.49 and 4 at 2.58 Å) and 2 La at 3.30 Å", "Al1": "2 Ir at 2.37 Å (180° apart), 8 Al at 2.94 Å and 2 La at 3.65 Å", "Al2": "3 Ir (1 at 2.49 and 2 at 2.58 Å), 6 Al at 2.74 to 3.20 Å and 3 La (2 at 3.45 and 1 at 3.63 Å)"}, "lowest_mixture_of_other_formulas": [{"formula": "La2Ir3Al9", "space_group": "Cmcm", "share_of_atoms": 0.875, "formation_energy_eV_per_atom": -0.887, "structure_is_from": "the Materials Project"}, {"formula": "IrAl", "space_group": "Pm-3m", "share_of_atoms": 0.125, "formation_energy_eV_per_atom": -1.037, "structure_is_from": "the Materials Project"}], "energy_above_that_mixture_meV_per_atom": 45}, "notes_on_the_results": {"notes": ["No lower state came from starting with parallel or opposed spins."]}, "run_times": {"relaxation_and_ground_state": ["The learned potential PET-MAD, first guess at the structure, which DFT may not use (8 atoms): 10 s on 4 vCPUs (Intel Xeon).", "r²SCAN single point, 7 runs (8 atoms): from 5 s (288 k-points, light settings) to 17 s (288 k-points, spin-polarised, light settings) on 4 vCPUs (AMD EPYC), summing to 79 s.", "r²SCAN single point, 4 runs (16 atoms, 144 k-points, spin-polarised, light settings): 8 to 12 s each on 16 vCPUs (AMD EPYC), summing to 40 s.", "r²SCAN relaxation (8 atoms, 288 k-points, 5 steps): 9 s on 16 vCPUs (AMD EPYC).", "r²SCAN single point with band energies (8 atoms, 288 k-points, bands at 244 k-points): 11 s on 16 vCPUs (AMD EPYC).", "r²SCAN single point with density of states (8 atoms, 135 k-points, 1,080-point k-mesh for the density of states): 19 s on 4 vCPUs (AMD EPYC).", "r²SCAN+SOC single point with density of states (8 atoms, 135 k-points, 1,080-point k-mesh for the density of states): 19 s on 16 vCPUs (AMD EPYC).", "Together these used 28 vCPU-minutes."]}}